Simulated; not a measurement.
{"formula": "Si", "space_group": "P6_3/mmc", "property": "doping limits", "method": {"name": "r²SCAN supercells of the charged native defects, at one k-point, corrected for their size, and set against HSE06's band edges", "program": "VASP 6.6.1, with our DFT code for the band edges and the permittivity, and pydefect 0.10.1 for the correction", "known_error": "Where two crystals' limits differed by 0.75 eV or more, the one with the lower value had reached the higher measured carrier density in 26 of 26 p-type pairs, mostly against three oxides, and 36 of 47 n-type ones, and in wide gaps the limits can be too hopeful by 0.7 eV or more."}, "notes": ["A limit is the Fermi level at which the first of these native defects costs nothing, and says nothing of whether a dopant dissolves or is shallow."], "caution": "The crystal's structure or ground state is in some doubt; see the notes after the results.", "structure": {"cell": {"a": 3.833, "c": 6.341}, "sites": [["Si", "4f", "1/3", "2/3", 0.0631]], "relaxed_in": "r²SCAN", "starting_structure": "a calculated one from the Materials Project"}, "values": {"host_band_gap_eV": 0.97, "p_type_limit_above_valence_band_eV": -1.55, "n_type_limit_below_conduction_band_eV": -1.17, "growth_for_these_limits": "that of the element itself"}, "ground_state": {"method": "r²SCAN", "program": "our DFT code", "energy_above_hull_meV_per_atom": 13, "magnetic_order": "none"}, "notes_on_the_results": {"notes": ["The limits are from vacancies of Si; interstitial Si. Net charges are in brackets, with any spin. The elements' usual charges are no guide here, so each is taken with its electrons paired at growing charges of both signs, up to one that is too great for it, and beyond 4 only as far as its ions' full charges lead. Unpaired electrons are tried where one of those states has a level for them. A listed state needn't be the defect's stable one anywhere in the gap, and at a high charge may include carriers that the host traps beside it. A defect that rebuilds its bonds in a way that wasn't calculated may cost less, which would make a limit too hopeful. The supercell has 48 atoms, and its images lie 9.9 Å apart. There, at one mean-value k-point, away from Γ, VASP relaxed 38 defect structures with PBEsol, and then, with r²SCAN, each defect's best at each charge that it held. A relaxation stops, often at its first step in the second functional, once it is predicted to gain under 4 meV more in the first or 8 meV in the second, and that gain is counted. One that runs out of steps may have up to 50 meV left. The size correction (after Kumagai and Oba) uses a static permittivity of 11.4 to 12.3 by axis.", "Aligned by the mean electrostatic potential, HSE06's valence-band top lies 0.26 eV below r²SCAN's, and its conduction-band bottom 0.09 eV above r²SCAN's, whose gap is 0.62 eV with the supercell's settings.", "p-type limit: −1.55 eV, counted from the valence-band top into the gap, and so inside the band. Only with the Fermi level there would interstitial Si (2+) cost nothing. This is with a chemical potential, counted from the element at 0 K, of 0.00 eV for Si.", "In that growth, with the Fermi level at the valence-band top, the formation energies, in the order in which the donors would pin it, are 3.10 eV for interstitial Si (2+), 5.19 eV for the Si vacancy (2+), 3.43 eV for interstitial Si (+, spin 1/2) and 4.11 eV for the Si vacancy (+, spin 1/2). Where a defect costs more at a greater charge, by these energies it never takes that charge with the Fermi level in the gap. Interstitial Si (2+) has 12 Si at 2.56 to 3.00 Å.", "n-type limit: −1.17 eV, counted from the conduction-band bottom into the gap, and so inside the band. Only with the Fermi level there would the Si vacancy (4−) cost nothing. This is in the same growth.", "In that growth, with the Fermi level at the conduction-band bottom, the formation energies, in the order in which the acceptors would pin it, are 4.69 eV for the Si vacancy (4−), 3.87 eV for the Si vacancy (3−, spin 1/2), 3.23 eV for the Si vacancy (2−), 4.43 eV for interstitial Si (2−), 3.81 eV for the Si vacancy (−, spin 1/2) and 3.89 eV for interstitial Si (−, spin 1/2). Where a defect costs more at a greater charge, by these energies it never takes that charge with the Fermi level in the gap. Around the Si vacancy (4−), its 4 nearest Si (at first 2.36 Å away) move by 0.3 to 0.5 Å inwards.", "The Si vacancy (4+), the Si vacancy (3+), interstitial Si (4+) and interstitial Si (3+) are left out, since each doesn't hold that charge here, and takes electrons from the valence band or from distant atoms. Interstitial Si (4−) and interstitial Si (3−) are left out, since each doesn't hold that charge here, and gives electrons to the conduction band or to distant atoms. Whether a defect holds a charge was tested only in PBEsol or r²SCAN, so a state that is left out might be held with the Fermi level between r²SCAN's band edge and HSE06's. Both limits lie beyond r²SCAN's own band edges, so such a state could pin the Fermi level sooner. A hole or an electron in a wide orbital that is made of a band's own states is taken to move with that band's edge from r²SCAN to HSE06. The formation energies above include that change, which is 1.04 eV for the Si vacancy (2+), 0.26 eV for the Si vacancy (+, spin 1/2), 0.18 eV for the Si vacancy (4−), 0.26 eV for the Si vacancy (−, spin 1/2), 0.09 eV for the Si vacancy (3−, spin 1/2), 0.18 eV for interstitial Si (2−) and 0.09 eV for interstitial Si (−, spin 1/2). Far inside a band, a charge state that wasn't calculated can form first. So may one that the defect doesn't hold at the band's edge. Such a limit can therefore be too hopeful, by up to about 1 eV.", "The remaining notes are on the crystal's structure and ground state.", "Another structure of this formula, a measured one (COD 4104917) in space group Fd-3m, lies 13 meV per atom below the crystal.", "At its size, the gap in r²SCAN is typically 20 to 40% too narrow, by our tests, and can be under half the real one."]}, "run_times": {"this_property": ["Our DFT code, r²SCAN single point (4 atoms, 144 k-points): 10 s on 4 vCPUs (Intel Xeon).", "Our DFT code, HSE06 single point with band energies (4 atoms, 245 k-points, bands at 2 k-points): 12 s on 16 vCPUs (AMD EPYC).", "Our DFT code, r²SCAN single point with band energies (4 atoms, 320 k-points, bands at 4 k-points): 13 s on 4 vCPUs (Intel Xeon).", "Our DFT code, r²SCAN DFPT Γ-point phonons, permittivity and Born charges with their ground state (4 atoms, 320 k-points, 1,568-point k-mesh for the density and further k-points of its own for the field's response): 2.9 min on 4 vCPUs (Intel Xeon).", "pydefect, finite-size charge corrections, 48 runs: 1 to 3 s each on 4 vCPUs, summing to 98 s.", "Its runs, timed or not, include those on the perfect crystal, and any on an element, but not those behind its hull of competing phases."]}}